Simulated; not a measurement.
{"formula": "Cr7Se8", "space_group": "C2/m", "property": "Bader charges", "method": {"name": "r²SCAN, with Bader's analysis of the density", "program": "our DFT code", "known_error": "In our tests on over 100 crystals, our DFT code's and VASP's mean charges of an element differed by 0.01 e in the median, and by about 0.3 e at most, in perchlorates, where our DFT code's match a calculation with all the electrons."}, "notes": ["Sites are numbered by element in the order of the structure's list, and are given only where an element's atoms differ by 0.05 e or more.", "A Bader charge is not an oxidation state: in a salt it's usually smaller, and in an alloy it also counts how the atoms share the space.", "Our own script averages the atoms' charges, and gives any maximum of the density on a bond between two like atoms of a non-metal or metalloid to those atoms.", "Electrons between the atoms, as in an electride, count as an atom's unless the density has a maximum there.", "The remaining notes are on the crystal's structure and ground state.", "Without a U, r²SCAN can turn an insulating sulfide or selenide with moments into a metal, as r²SCAN did GaV₄S₈ in our tests, though most such metals had no gap in HSE06 either.", "r²SCAN can give a metal moments that are too large, or that the real one lacks, and can choose the wrong order.", "r²SCAN's large moments on Cr made several metals' volumes over 5% too large in our tests.", "r²SCAN puts the magnetic metals Cr, Fe and Co too low in energy beside many of their compounds, so this crystal's energy above the hull may be too high."], "caution": "The crystal's structure or ground state is in some doubt; see the notes after the results.", "structure": {"cell": {"a": 12.222, "b": 7.474, "c": 8.829, "beta": 133.06}, "sites": [["Cr", "2a", 0, 0, 0], ["Cr", "4f", 0.25, 0.25, 0.5], ["Cr", "4h", 0, 0.2678, 0.5], ["Cr", "4i", 0.2647, 0, 0.0073], ["Se", "4i", 0.0349, 0, 0.3317], ["Se", "4i", 0.4522, 0, 0.6666], ["Se", "8j", 0.2162, 0.2428, 0.1693]], "relaxed_in": "r²SCAN", "starting_structure": "a measured one from the Crystallography Open Database"}, "values": {"mean_charges_e": {"Cr": 1.14, "Se": -1.0}, "charges_of_unlike_sites_e": {"Cr1": 1.12, "Cr2": 1.11, "Cr3": 1.15, "Cr4": 1.17, "Se1": -1.03, "Se2": -0.98, "Se3": -0.99}, "mean_basin_volumes_Å3": {"Cr": 11.7, "Se": 26.6}}, "ground_state": {"method": "r²SCAN", "program": "our DFT code", "energy_above_hull_meV_per_atom": 9, "magnetic_order": "ferromagnetic"}, "notes_on_the_results": {"notes": ["The remaining notes are on the crystal's structure and ground state.", "Its volume ends 5% larger than in the measured structure from which it began, which is beyond the usual error."]}, "run_times": {"this_property": ["Our DFT code, r²SCAN single point with Bader charges (15 atoms, 7×7×7 k-mesh, spin-polarised): 84 s on 16 vCPUs (AMD EPYC)."]}}